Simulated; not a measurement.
{"formula": "ScNiSn", "space_group": "P-62m", "property": "electron–phonon coupling and superconductivity", "method": {"name": "An attempt at harmonic phonons and their coupling to the electrons by linear response in r²SCAN, without spin–orbit coupling", "program": "dft", "known_error": "In our tests, several metals that have been made had an imaginary phonon in PBEsol, and of the 48 that didn't, three had one in r²SCAN."}, "structure": {"cell": {"a": 7.188, "c": 3.529}, "sites": [["Sc", "3f", 0.396, 0, 0], ["Ni", "1a", 0, 0, 0], ["Ni", "2d", "1/3", "2/3", 0.5], ["Sn", "3g", 0.7297, 0, 0.5]], "relaxed_in": "r²SCAN", "starting_structure": "a calculated one from the Materials Project"}, "values": {"electron_phonon_coupling_lambda": null, "superconducting_temperature_K": null}, "ground_state": {"method": "r²SCAN", "program": "dft", "energy_above_hull_meV_per_atom": 0, "magnetic_order": "none"}, "notes_on_the_results": {"notes": ["No value is given. In r²SCAN it has an imaginary harmonic phonon, of 7.8i meV at q = (0, 0, 0.5) in the reciprocal axes of the cell that is given. The crystal may distort, or be held by its atoms' own motion, or the functional may be wrong. In that phonon, Ni has 94% of the atoms' mean square displacement. That displacement is 94% along c. Of the mean square motion between Ni and its nearest neighbours (Sn and Sc), 14% is along the bonds and the rest across them."]}, "run_times": {"this_property": ["r²SCAN single point, 2 runs (9 atoms): 7 s (112 k-points) and 29 s (686 k-points) on 4 vCPUs (Intel Xeon).", "r²SCAN relaxation (9 atoms, 297 k-points, 2 steps): 22 s on 4 vCPUs (Intel Xeon).", "r²SCAN DFPT electron–phonon coupling with its ground state, Boltzmann resistivity and Eliashberg equations, stopped early after an imaginary phonon (9 atoms, 128 k-points, 16-point q-mesh): 5.2 min on 60 vCPUs (Intel Xeon).", "Together these used 5.3 vCPU-hours."]}}